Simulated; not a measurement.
{"formula": "CdBeSe2", "space_group": "P-4m2", "property": "spin–orbit splittings at the band edges", "method": {"name": "r²SCAN with spin–orbit coupling", "program": "dft", "known_error": "In our tests on 11 semiconductors with no atom heavier than tellurium, r²SCAN's split-off energies were typically 5% under the measured ones (in Carrier and Wei, arXiv:cond-mat/0403409), while its gaps are usually too narrow, and its spin splittings have had only one test against measurement (Sakano et al., arXiv:1205.3005)."}, "notes": ["The bands, and so the gap, were made self-consistent with spin–orbit coupling, with no atom moved.", "The remaining notes are on the crystal's structure and ground state.", "The gap in r²SCAN is typically 20 to 30% too narrow, by our tests."], "structure": {"cell": {"a": 3.912, "c": 5.873}, "sites": [["Cd", "1a", 0, 0, 0], ["Be", "1c", 0.5, 0.5, 0.5], ["Se", "2g", 0, 0.5, 0.2974]], "relaxed_in": "r²SCAN", "starting_structure": "a calculated one from the Open Quantum Materials Database"}, "values": {"r²SCAN_gap_without_the_coupling_eV": 2.04, "r²SCAN_gap_with_the_coupling_eV": 1.92, "valence_top_at": "Γ", "conduction_bottom_at": "Γ", "valence_spin_splitting_meV": 0, "valence_spin_splitting_coefficient_α_eV_Å": "under 0.05", "conduction_spin_splitting_meV": 0, "conduction_spin_splitting_coefficient_α_eV_Å": 0.06}, "ground_state": {"method": "r²SCAN", "program": "dft", "energy_above_hull_meV_per_atom": 78, "magnetic_order": "none"}, "notes_on_the_results": {"notes": ["Without the coupling, neither edge is a threefold level that lies clear of the other bands, so no split-off energy is given.", "Spins at the valence edge: the band's two branches lie within 1 meV of each other. Near Γ they have no splitting that is linear in k, or one with a coefficient under 0.05 eV Å. The fit gives about 0.031, which is too small to be resolved here.", "Spins at the conduction edge: the band's two branches lie within 1 meV of each other. Near Γ they part by 2αk, with a linear coefficient α of 0.06 eV Å across [0 0 1] and next to nothing along it. The spins turn the opposite way to k as k goes round the point, in Dresselhaus's pattern. Their component along any one axis makes up at most 50% of their squared length, with each direction of k weighted by its splitting squared. Rashba's pattern makes up 0% of the spins' squared length, with the same weights."]}, "run_times": {"this_property": ["r²SCAN+SOC single point with band energies (4 atoms, 96 k-points, with a search for the band edges over many further k-points): 9 s on 16 vCPUs (AMD EPYC)."]}}